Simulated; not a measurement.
{"formula": "C14H14MnN2O5S2", "space_group": "C2/c", "property": "orbital make-up of the electronic states", "method": {"name": "r²SCAN+rVV10, with Löwdin's projections of the states", "program": "our DFT code", "known_error": "In our tests on 61 crystals, our DFT code and VASP agreed within 0.05 eV on a centre and 1 point on a share nine times in ten, but another choice of orbitals often changes a share by 10 to 60% of itself, and typically moves a centre by 0.1 eV, or by 0.3 for an early metal's d and 0.7 for a metal's p."}, "notes": ["Our DFT code projects the states on free atoms' orbitals, made orthogonal by Löwdin's method, and our own script averages over energy, so counts and shares are approximate.", "A shell's centre is the mean energy of the middle 80% of its filled states, over all its element's atoms, and its marks are the means around their 10% and 90% points. Its count includes its share of the bonds, so a formally empty shell has one too.", "What a shell has below the lowest energy that is counted, as in the 2s bands of N, O and F, is left out, so its count can be short.", "Energies are from the valence-band top, and states are counted down to −12 eV. A shell may have gaps between its marks, so its centre is a mean and needn't be a level. Weight in a distant band can pull a mark far out, and the centre too.", "The shares of the highest filled and the lowest empty state are means over any states that are degenerate with them. Those within 0.3 eV can differ, since a flatter band nearby can outweigh that state.", "The rest of the states lies in shells that aren't named, such as most elements' outer s, or in no orbital, as between the atoms. Most metals' empty p shells aren't projected on, so their neighbours' counts and shares take in part of that weight.", "The remaining notes are on the crystal's structure and ground state.", "Without a U, the gap in r²SCAN+rVV10 of a compound with moments on an open d shell can be several times too narrow.", "r²SCAN+rVV10 can choose the wrong magnetic order, or give one to a crystal that really has none."], "caution": "The crystal's structure or ground state is in some doubt; see the notes after the results.", "structure": {"cell": {"a": 15.68, "b": 6.307, "c": 15.436, "beta": 93.2}, "sites": [["N", "8f", 0.1342, 0.0135, 0.3078], ["H", "8f", 0.0159, 0.4724, 0.2039], ["H", "8f", 0.0323, 0.2094, 0.4733], ["H", "8f", 0.1365, 0.1146, 0.4982], ["H", "8f", 0.1277, 0.305, 0.837], ["H", "8f", 0.1547, 0.3298, 0.2838], ["H", "8f", 0.2086, 0.1482, 0.6321], ["H", "8f", 0.2341, 0.1844, 0.077], ["Mn", "4e", 0, 0.0274, 0.25], ["C", "8f", 0.0557, 0.1322, 0.6066], ["C", "8f", 0.0862, 0.2162, 0.5216], ["C", "8f", 0.1666, 0.8365, 0.3452], ["C", "8f", 0.1813, 0.1902, 0.3162], ["C", "8f", 0.2098, 0.4808, 0.5935], ["C", "8f", 0.2433, 0.1686, 0.8936], ["C", "8f", 0.2417, 0.2986, 0.6358], ["O", "4e", 0, 0.3764, 0.25], ["O", "8f", 0.0277, 0.257, 0.662], ["O", "8f", 0.0582, 0.0654, 0.1181], ["S", "8f", 0.1184, 0.4888, 0.5244]], "relaxed_in": "r²SCAN+rVV10", "starting_structure": "a measured one from the Crystallography Open Database"}, "values": {"filled_shells": {"N 2p": {"electrons_per_atom": 3.3, "centre_eV": -5.31, "lower_mark_eV": -8.7, "upper_mark_eV": -2.7}, "H 1s": {"electrons_per_atom": 0.6, "centre_eV": -7.32, "lower_mark_eV": -10.0, "upper_mark_eV": -4.6}, "Mn 3d": {"electrons_per_atom": 5.2, "centre_eV": -1.76, "lower_mark_eV": -4.4, "upper_mark_eV": -0.2}, "C 2p": {"electrons_per_atom": 2.5, "centre_eV": -6.51, "lower_mark_eV": -9.8, "upper_mark_eV": -3.0}, "O 2p": {"electrons_per_atom": 4.8, "centre_eV": -4.95, "lower_mark_eV": -8.8, "upper_mark_eV": -2.5}, "S 3p": {"electrons_per_atom": 3.8, "centre_eV": -4.09, "lower_mark_eV": -7.9, "upper_mark_eV": -1.6}}, "shares_within_0.3_eV_of_the_valence_band_top_percent": {"Mn 3d": 61, "N 2p": 15, "O 2p": 11, "C 2p": 3, "H 1s": 2, "the rest": 8}, "shares_within_0.3_eV_of_the_conduction_band_bottom_percent": {"C 2p": 62, "N 2p": 21, "S 3p": 6, "Mn 3d": 3, "H 1s": 1, "the rest": 6}, "shares_of_the_highest_filled_state_percent": {"Mn 3d": 61, "N 2p": 15, "O 2p": 12, "C 2p": 4, "H 1s": 2, "the rest": 7}, "shares_of_the_lowest_empty_state_percent": {"C 2p": 61, "N 2p": 21, "Mn 3d": 5, "S 3p": 5, "H 1s": 1, "the rest": 6}, "other_spins_edge_below_the_valence_band_top_eV": 1.55, "other_spins_edge_above_the_conduction_band_bottom_eV": 0.1, "top_and_bottom_have_opposite_spins": true}, "ground_state": {"method": "r²SCAN+rVV10", "program": "our DFT code", "energy_above_hull_meV_per_atom": 196, "magnetic_order": "ferromagnetic", "kind_of_order_is_decided_in_this_method": false}, "notes_on_the_results": {"notes": ["The remaining notes are on the crystal's structure and ground state.", "The magnetic order is undecided, since the lowest states are too close to rank with confidence.", "The gap depends on the order: in r²SCAN+rVV10 and on the same k-points, another state, with opposed spins and no net moment, has a gap that is 0.06 eV wider."]}, "run_times": {"this_property": ["Our DFT code, r²SCAN+rVV10 single point with density of states (76 atoms, 75 k-points, 400-point k-mesh for the density of states, spin-polarised): 7.1 min on 16 vCPUs (AMD EPYC)."]}}